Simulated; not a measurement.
{"formula": "C12H42Cl14N6Pb", "space_group": "P-1", "property": "Bader charges", "method": {"name": "r²SCAN+rVV10, with Bader's analysis of the density", "program": "our DFT code", "known_error": "In our tests on over 100 crystals, our DFT code's and VASP's mean charges of an element differed by 0.01 e in the median, and by about 0.3 e at most, in perchlorates, where our DFT code's match a calculation with all the electrons."}, "notes": ["Sites are numbered by element in the order of the structure's list, and are given only where an element's atoms differ by 0.05 e or more.", "A Bader charge is not an oxidation state: in a salt it's usually smaller, and in an alloy it also counts how the atoms share the space.", "Our own script averages the atoms' charges, and gives any maximum of the density on a bond between two like atoms of a non-metal or metalloid to those atoms.", "The values leave out spin–orbit coupling.", "The remaining notes are on the crystal's structure and ground state.", "Without spin–orbit coupling, the gap in r²SCAN+rVV10 of a halide of Tl or Pb is typically about 10% too narrow.", "With spin–orbit coupling a gap in r²SCAN+rVV10 is usually too narrow, so it needn't be nearer the real one than the gap without."], "structure": {"cell": {"a": 7.941, "b": 10.044, "c": 11.015, "alpha": 83.6, "beta": 80.97, "gamma": 74.52}, "sites": [["N", "2i", 0.0867, 0.762, 0.2917], ["N", "2i", 0.1732, 0.5975, 0.9028], ["N", "2i", 0.3313, 0.1471, 0.1725], ["H", "2i", -0.0065, 0.7318, 0.2533], ["H", "2i", 0.0147, 0.6465, 0.594], ["H", "2i", 0.0389, 0.8668, 0.3035], ["H", "2i", 0.0508, 0.1796, 0.4693], ["H", "2i", 0.0772, 0.557, 0.8769], ["H", "2i", 0.1377, 0.6137, 0.9951], ["H", "2i", 0.165, 0.5695, 0.3875], ["H", "2i", 0.1637, 0.6921, 0.8536], ["H", "2i", 0.1934, 0.7543, 0.2231], ["H", "2i", 0.2475, 0.7018, 0.4322], ["H", "2i", 0.2269, 0.1057, 0.2095], ["H", "2i", 0.2775, 0.2539, 0.1591], ["H", "2i", 0.2966, 0.4036, 0.7358], ["H", "2i", 0.3631, 0.0458, 0.6487], ["H", "2i", 0.3565, 0.4146, 0.9492], ["H", "2i", 0.38, 0.1099, 0.0877], ["H", "2i", 0.4229, 0.1907, 0.3281], ["H", "2i", 0.4141, 0.8536, 0.8004], ["H", "2i", 0.4467, 0.5589, 0.8996], ["H", "2i", 0.4538, 0.1007, 0.7668], ["H", "2i", 0.4759, 0.6191, 0.2543], ["Pb", "1a", 0, 0, 0], ["C", "2i", 0.0165, 0.2882, 0.4894], ["C", "2i", 0.1321, 0.6779, 0.4072], ["C", "2i", 0.3529, 0.5036, 0.8825], ["C", "2i", 0.3946, 0.4533, 0.7554], ["C", "2i", 0.4705, 0.1206, 0.2544], ["C", "2i", 0.4783, 0.0278, 0.696], ["Cl", "2i", 0.0602, 0.909, 0.7501], ["Cl", "2i", 0.1587, 0.2227, 0.9167], ["Cl", "2i", 0.1625, 0.4623, 0.1832], ["Cl", "2i", 0.2135, 0.3208, 0.5285], ["Cl", "2i", 0.3411, 0.8279, 0.0535], ["Cl", "2i", 0.3485, 0.9323, 0.4189], ["Cl", "2i", 0.4005, 0.5944, 0.6403]], "relaxed_in": "r²SCAN+rVV10", "starting_structure": "a measured one from the Crystallography Open Database"}, "values": {"mean_charges_e": {"N": -1.14, "H": 0.26, "Pb": 1.28, "C": 0.2, "Cl": -0.56}, "charges_of_unlike_sites_e": {"H1": 0.49, "H2": 0.12, "H3": 0.47, "H4": 0.09, "H5": 0.49, "H6": 0.49, "H7": 0.12, "H8": 0.47, "H9": 0.48, "H10": 0.08, "H11": 0.47, "H12": 0.5, "H13": 0.1, "H14": 0.11, "H15": 0.11, "H16": 0.48, "H17": 0.09, "H18": 0.1, "H19": 0.08, "H20": 0.12, "H21": 0.07, "C1": 0.09, "C2": 0.3, "C3": 0.31, "C4": 0.11, "C5": 0.3, "C6": 0.09, "Cl1": -0.74, "Cl2": -0.75, "Cl3": -0.77, "Cl4": -0.31, "Cl5": -0.75, "Cl6": -0.33, "Cl7": -0.31}, "mean_basin_volumes_Å3": {"N": 12.4, "H": 4.6, "Pb": 23.5, "C": 8.3, "Cl": 31.7}}, "ground_state": {"method": "r²SCAN+rVV10", "program": "our DFT code", "energy_above_hull_meV_per_atom": 84, "magnetic_order": "none"}, "notes_on_the_results": {"notes": ["The remaining notes are on the crystal's structure and ground state.", "Its volume ends 6% smaller than in the measured structure from which it began. The calculation leaves out thermal and zero-point expansion."]}, "run_times": {"this_property": ["Our DFT code, r²SCAN+rVV10 single point with Bader charges (75 atoms, 60 k-points): 26 s on 16 vCPUs (AMD EPYC)."]}}